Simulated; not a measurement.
{"formula": "Zr3Fe2Ir", "space_group": "P4/mmm", "property": "Bader charges", "method": {"name": "r²SCAN, with Bader's analysis of the density", "program": "our DFT code", "known_error": "In our tests on over 100 crystals, our DFT code's and VASP's mean charges of an element differed by 0.01 e in the median, and by about 0.3 e at most, in perchlorates, where our DFT code's match a calculation with all the electrons."}, "notes": ["Sites are numbered by element in the order of the structure's list, and are given only where an element's atoms differ by 0.05 e or more.", "A Bader charge is not an oxidation state: in a salt it's usually smaller, and in an alloy it also counts how the atoms share the space.", "Our own script averages the atoms' charges, and gives any maximum of the density on a bond between two like atoms of a non-metal or metalloid to those atoms.", "Electrons between the atoms, as in an electride, count as an atom's unless the density has a maximum there.", "The values leave out spin–orbit coupling.", "The remaining notes are on the crystal's structure and ground state.", "r²SCAN puts the magnetic metals Cr, Fe and Co too low in energy beside many of their compounds, so one that has been made can seem unstable, most of all where that element is among its competing phases.", "r²SCAN can give a metal moments that are too large, or that the real one lacks, and can choose the wrong order."], "values": {"mean_charges_e": {"Zr": 1.39, "Fe": -1.21, "Ir": -1.75}, "charges_of_unlike_sites_e": {"Zr1": 1.25, "Zr2": 1.46}, "mean_basin_volumes_Å3": {"Zr": 14.0, "Fe": 18.2, "Ir": 23.2}}, "structure": {"cell": {"a": 3.223, "c": 9.765}, "sites": [["Zr", "1a", 0, 0, 0], ["Zr", "2g", 0, 0, 0.3251], ["Fe", "2h", 0.5, 0.5, 0.1691], ["Ir", "1d", 0.5, 0.5, 0.5]], "relaxed_in": "r²SCAN", "starting_structure": "a guess, made by putting other elements into a known structure and scaling its cell"}, "ground_state": {"method": "r²SCAN", "program": "our DFT code", "energy_above_hull_meV_per_atom": 128, "magnetic_order": "ferrimagnetic"}, "run_times": {"this_property": ["Our DFT code, r²SCAN single point with Bader charges (6 atoms, 968 k-points, spin-polarised): 78 s on 4 vCPUs (AMD EPYC)."]}}